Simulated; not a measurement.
{"formula": "Y2CuFeO6", "space_group": "P2_1/c", "property": "surface energy and band edges", "of": {"face": "(1 1 -3)", "termination": "O, with 3 O at 0.51 Å beneath it as cut"}, "method": {"name": "r²SCAN+U (U = 2.5 eV on Fe) on a slab, with HSE06 for the band edges that are marked so", "program": "dft", "known_error": "Magnets with a gap are untested, and on ten faces of other crystals ionisation energies were on average 0.8 eV too low in r²SCAN and 0.4 eV off in HSE06, and up to 1.7 and 1.1 too low. No slab in those tests had a U."}, "notes": ["The slab was started in the crystal's magnetic order, and no other was tried at the face.", "The band edges are the crystal's own, and leave out the face's states in the gap.", "The moments are sizes, for each element's outermost atoms, however deep those lie. Each is within a sphere whose radius is about 0.4 of its atom's shortest bond, so a change in that bond at the face changes the value by that alone.", "The cut isn't flat, but goes round some atoms.", "The cut breaks 14.6 Y–O (2.24 to 2.66 Å), 7.3 Cu–O (1.98 to 2.02 Å) and 2.4 Fe–O (1.97 Å) bonds per nm², for the two new faces together.", "With a U, the d or f electrons at a face may have several states, and no other was sought.", "The slab is bare and stoichiometric. A learned potential (PET-OMat) chose its cut and starting positions, from which r²SCAN+U relaxed it, with its middle held. A reconstruction may have been missed.", "The remaining notes are on the crystal's structure and ground state.", "r²SCAN binds monovalent Cu in oxides too weakly against divalent Cu and the metal, by about 0.1 eV for each Cu atom in our test against measurement. So it makes Cu₂O unstable against CuO and Cu, though the real one is stable.", "r²SCAN+U can choose the wrong magnetic order, or give one to a crystal that really has none."], "caution": "The crystal's structure or ground state is in some doubt; see the notes after the results.", "values": {"surface_energy_J_per_m2": 1.44, "ionisation_energy_eV": 6.08, "electron_affinity_eV": 5.23, "ionisation_energy_hse06_eV": 6.57, "electron_affinity_hse06_eV": 4.89, "gap_at_face_eV": 0.3, "filled_surface_states_above_valence_top_eV": 0.32, "empty_surface_states_below_conduction_bottom_eV": 0.23, "tensile_surface_stress_averaged_over_directions_N_per_m": 1.5, "outer_atoms_move_out_from_slab_middle_A": {"O": -0.21}, "moment_within_spheres_of_topmost_atoms_μB": {"Cu": {"least": 0.09, "greatest": 0.53}, "Fe": {"least": 3.11, "greatest": 3.64}}, "their_moment_within_spheres_in_the_crystal_μB": {"Cu": 0.91, "Fe": 3.8}}, "structure": {"cell": {"a": 5.246, "b": 5.57, "c": 9.153, "beta": 124.63}, "sites": [["Y", "4e", 0.2309, 0.0713, 0.7497], ["Cu", "2a", 0, 0, 0], ["Fe", "2d", 0.5, 0, 0.5], ["O", "4e", 0.1411, 0.1955, 0.4463], ["O", "4e", 0.2523, 0.6984, 0.445], ["O", "4e", 0.3563, 0.0351, 0.25]], "relaxed_in": "r²SCAN+U (U = 2.5 eV on Fe)", "starting_structure": "a calculated one from the Alexandria database", "slab": {"atoms": 120, "thickness_A": 16.1, "surface_cell": {"a": 7.65, "b": 10.76, "gamma": 87.7}}}, "ground_state": {"method": "r²SCAN+U", "program": "dft", "energy_above_hull_meV_per_atom": 8, "magnetic_order": "ferrimagnetic"}, "notes_on_the_results": {"notes": ["Another cut of this face gives 1.38 J/m².", "The remaining notes are on the crystal's structure and ground state.", "The crystal has moments on Cu, which has no U, and in our tests on such compounds the gap in r²SCAN+U was typically a third of HSE06's."]}, "run_times": {"this_property": ["The learned potential PET-OMat, first guess at the structure, which DFT may not use (20 atoms): 10 s on 4 vCPUs (AMD EPYC).", "The learned potential PET-OMat, screening and relaxations of candidate slabs, 4 runs: from 88 s (at most 96 atoms, 1 face) to 8.7 min (at most 96 atoms, 14 faces) on 16 vCPUs, summing to 15 min.", "r²SCAN+U relaxation in a fixed cell, 10 runs (spin-polarised, cell with vacuum): from 45 s (40 atoms, 15 k-points, 6 steps) to 5.5 min (80 atoms, 9 k-points, 8 steps) on 16 vCPUs, summing to 26 min.", "r²SCAN+U single point, 18 runs (spin-polarised): from 13 s (20 atoms, 168 k-points) to 3.5 min (120 atoms, 12 k-points, cell with vacuum) on 16 vCPUs, summing to 22 min.", "r²SCAN+U single point with band energies, 6 runs (spin-polarised): from 12 s (20 atoms, 96 k-points, bands at 1 k-point) to 6.7 min (120 atoms, 12 k-points, bands at 17 k-points, cell with vacuum) on 16 vCPUs, summing to 20 min.", "r²SCAN+U single point with band energies (20 atoms, 36 k-points, bands at 1 k-point, spin-polarised): 16 s on 4 vCPUs (AMD EPYC).", "HSE06 single point with band energies (20 atoms, 36 k-points, bands at 6 k-points, spin-polarised): 53 s on 16 vCPUs (Intel Xeon).", "HSE06 single point, 5 runs (spin-polarised, cell with vacuum): from 3.3 min (40 atoms, 9 k-points) to 14 min (80 atoms, 6 k-points) on 16 vCPUs, summing to 42 min.", "Together these used 34 vCPU-hours.", "These runs were for 5 cuts of its faces together."]}}